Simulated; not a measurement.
{"formula": "BaMnUO6", "space_group": "P312", "property": "effective masses", "method": {"name": "r²SCAN+U without spin–orbit coupling or phonons, as the bare bands' conductivity masses, averaged over each edge's carriers at 300 K", "program": "The DFT code and BoltzTraP2 26.3.1"}, "notes": ["A carrier's mass is the harmonic mean over directions.", "The distance to the next band is the least at one k-point, among the states within 0.1 eV of the edge.", "A density-of-states mass is that of one band with both spins which would hold as many carriers.", "The moments are held in their order, which a real crystal may have lost at 300 K. Another order, even of nearly the same energy, can halve or double a heavy mass.", "These masses can depend strongly on the U, and with the same U two codes differed by a quarter in one of our tests. Real carriers in such a crystal may hop as small polarons, which are left out.", "In reality an actinide's 5f bands are much changed by spin–orbit coupling and by correlation, which are left out, so the figures for any edge that is made of them are only a rough guide.", "Coordinates of k are in the reciprocal axes of the conventional cell.", "The remaining notes are on the crystal's structure and ground state.", "In our tests on oxides, the gap in r²SCAN with a U missed measured ones by 0.5 eV on average, and was about as often too wide as too narrow.", "With spin–orbit coupling a gap in r²SCAN+U is usually too narrow, so it needn't be nearer the real one than the gap without.", "r²SCAN+U can choose the wrong magnetic order, or give one to a crystal that really has none."], "caution": "Some of these results are doubtful; see the notes after them.", "structure": {"cell": {"a": 5.351, "c": 5.737}, "sites": [["Ba", "1a", 0, 0, 0], ["Mn", "1d", "1/3", "2/3", 0.5], ["U", "1f", "2/3", "1/3", 0.5], ["O", "6l", 0.0229, 0.3901, 0.689]], "relaxed_in": "r²SCAN+U (U = 1.7 eV on Mn and 1 eV on uranium)", "starting_structure": "a calculated one from the Alexandria database"}, "values": {"electron_mass_mₑ": 10, "electron_masses_by_direction_mₑ": {"in the ab plane": 10, "along c": 10}, "electron_density_of_states_mass_mₑ": 9.9, "effective_density_of_conduction_states_at_300_K_per_cm3": 7.8e+20, "conduction_bottom_at": "A", "distance_to_the_next_conduction_band_of_its_spin_eV": 0.0, "distance_to_the_conduction_bottom_of_the_other_spin_eV": 0.12, "hole_mass_mₑ": 5.5, "hole_masses_by_direction_mₑ": {"in the ab plane": 5.7, "along c": 5.1}, "hole_density_of_states_mass_mₑ": 9.1, "effective_density_of_valence_states_at_300_K_per_cm3": 6.9e+20, "valence_top_at": "near k = (0.22, −0.11, 0.26)", "distance_to_the_next_valence_band_of_its_spin_eV": 0.0, "distance_to_the_valence_top_of_the_other_spin_eV": 0.07}, "ground_state": {"method": "r²SCAN+U", "program": "dft", "energy_above_hull_meV_per_atom": 57, "magnetic_order": "ferromagnetic", "kind_of_order_is_decided_in_this_method": false}, "notes_on_the_results": {"notes": ["Two bands of one spin meet at the conduction bottom, to within 5 meV.", "HSE06 puts the valence top at Γ, so the holes' masses may differ from these.", "The remaining notes are on the crystal's structure and ground state.", "The magnetic order is undecided, since the lowest states are too close to rank with confidence.", "The gap depends on the order: in r²SCAN+U and on the same k-points, another state, with opposed spins and no net moment, has a gap that is 0.08 eV wider."], "on_the_method": {"known_error": "We have no test on magnets or on bands as narrow as its electrons' and holes', whose masses depend strongly on the functional and the U, and whose real carriers often hop as small polarons."}}, "run_times": {"this_property": ["r²SCAN+U single point with band energies, 5 runs (9 atoms, 392 k-points, spin-polarised): from 25 s (bands at 55 k-points) to 73 s (bands at 280 k-points) on 16 vCPUs (Intel Xeon), summing to 4.2 min.", "r²SCAN+U single point with band energies (9 atoms, 392 k-points, bands at 1 k-point, spin-polarised): 75 s on 4 vCPUs (Intel Xeon).", "BoltzTraP2, band interpolation and Boltzmann transport (9 atoms, 10 bands, 335 irreducible k-points): 9 s on 4 vCPUs (AMD EPYC).", "Together these used 73 vCPU-minutes."]}}